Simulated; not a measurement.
{"formula": "Sr2OTe", "space_group": "P4/nmm", "property": "Seebeck coefficient against doping and temperature", "of": {"carriers": "electrons"}, "method": {"name": "Boltzmann equation at a constant relaxation time, on r²SCAN's bands with spin–orbit coupling and without rVV10", "program": "The DFT code and BoltzTraP2 26.3.1", "known_error": "In our only tests with gaps over 1 eV in r²SCAN, on three oxides and TiCoSb, whose gaps reach 2.2 eV, it fell short of all 14 measured coefficients, typically by a third. Our checks add no k-points between the lines that a note describes, so a value can occasionally be off by several times what they show, above all where many bands cross near an edge, as in a supercell."}, "notes": ["Each mass is that of one parabolic band with as many electrons and the same conductivity or Seebeck coefficient.", "The values without an axis are for grains of all orientations side by side.", "While one sign of carrier conducts, the coefficient depends on how the relaxation time changes with energy, and not on its length. The second set of values has scattering in proportion to the density of states, which in doped crystals missed measurements by more, nearly always falling short, and sometimes had the wrong sign.", "The highest power factor is sought among the dopings of 10¹⁷ to 10²¹ per cm³ that give the coefficient the carriers' own sign, and leave the Fermi level within 0.5 eV of the gap.", "Doping only moves the Fermi level in the static crystal's bands, which is crude at 10²¹ per cm³. Phonon drag and polarons are left out, and whether the crystal can be so doped or so heated isn't calculated.", "The remaining notes are on the crystal's structure and ground state.", "The gap in r²SCAN+rVV10 is typically 20 to 30% too narrow, by our tests.", "With spin–orbit coupling a gap in r²SCAN+rVV10 is usually too narrow, so it needn't be nearer the real one than the gap without."], "caution": "Some of these results are doubtful; see the notes after them.", "values": {"net_doping_per_cm3": [1e+18, 1e+19, 1e+20, 1e+21], "seebeck_coefficient_microvolt_per_K": {"300 K": [-385, -196, -61, null], "600 K": [-476, -282, -112, null], "900 K": [-529, -333, -151, null]}, "seebeck_coefficient_with_scattering_by_density_of_states_microvolt_per_K": {"300 K": [-339, -154, -33, null], "600 K": [-426, -232, -74, null], "900 K": [-478, -283, -110, null]}, "seebeck_coefficient_by_axis_microvolt_per_K": {"a": {"300 K": [-385, -197, -63, null], "600 K": [-478, -283, -116, null], "900 K": [-532, -336, -155, null]}, "c": {"300 K": [-383, -193, -49, null], "600 K": [-461, -265, -82, null], "900 K": [-499, -301, -108, null]}}, "conductivity_over_relaxation_time_1e18_per_ohm_m_s": {"300 K": [0.076, 0.76, 7.0, null], "600 K": [0.073, 0.72, 6.8, null], "900 K": [0.069, 0.69, 6.5, null]}, "conductivity_over_relaxation_time_by_axis_1e18_per_ohm_m_s": {"a": {"300 K": [0.1, 1.0, 9.4, null], "600 K": [0.098, 0.97, 9.2, null], "900 K": [0.094, 0.94, 9.0, null]}, "c": {"300 K": [0.025, 0.25, 2.1, null], "600 K": [0.023, 0.22, 1.8, null], "900 K": [0.019, 0.19, 1.5, null]}}, "fermi_level_above_the_conduction_band_bottom_eV": {"300 K": [-0.05, 0.02, 0.17, null], "600 K": [-0.16, -0.03, 0.16, null], "900 K": [-0.28, -0.1, 0.13, null]}, "conductivity_mass_in_electron_masses": {"300 K": [0.37, 0.37, 0.4, null], "600 K": [0.39, 0.39, 0.42, null], "900 K": [0.41, 0.41, 0.43, null]}, "seebeck_mass_in_electron_masses": {"300 K": [0.43, 0.43, 0.45, null], "600 K": [0.44, 0.44, 0.45, null], "900 K": [0.44, 0.44, 0.44, null]}, "highest_power_factor_over_relaxation_time_1e10_W_per_m_K2_s": {"300 K": 3.2, "600 K": 8.8, "900 K": 15}, "doping_at_that_power_factor_per_cm3": {"300 K": 2e+19, "600 K": 7e+19, "900 K": 1e+20}, "seebeck_coefficient_at_that_power_factor_microvolt_per_K": {"300 K": -134, "600 K": -139, "900 K": -148}, "gap_of_these_bands_eV": 2.19}, "structure": {"origin_choice": 2, "cell": {"a": 4.76, "c": 9.461}, "sites": [["Sr", "2a", 0.75, 0.25, 0], ["Sr", "2c", 0.25, 0.25, 0.3312], ["O", "2c", 0.25, 0.25, 0.0826], ["Te", "2c", 0.25, 0.25, 0.6928]], "relaxed_in": "r²SCAN+rVV10", "starting_structure": "a calculated one, made by putting other elements into a structure from the Materials Project or the Crystallography Open Database and relaxing it with the learned potential PET-OMat"}, "ground_state": {"method": "r²SCAN+rVV10", "program": "dft", "energy_above_hull_meV_per_atom": 1, "magnetic_order": "none"}, "notes_on_the_results": {"notes": ["The bands have a gap of 2.19 eV, against a gap of 2.35 eV without spin–orbit coupling.", "Within 0.3 eV of their bottom, the conduction bands have minima at Γ (one valley).", "The sums count the calculated bands' states within 1.2 eV of the band edges, with BoltzTraP2's limit on the Fermi function's argument (fd._FD_XMAX) set to 60. For the second set, our script finds the mean squared velocity at each energy in bins of 0.005 meV, on up to eight randomly shifted k-meshes.", "BoltzTraP2 interpolated the bands from 401 k-points that symmetry leaves distinct, and misses further points near the edges by about 1 meV. The crystal's lattice planes lie up to 9.5 Å apart, so each k-point near a band edge was put on a line of 12 across the zone, at right angles to those planes. As a check, the sums were repeated with lines of half as many, and with a Fourier series that is smoother from one line to the next, each time with other random shifts. That changes the given tables of Seebeck coefficients and conductivities by 1% or less, with a coefficient's size taken as at least 86 μV/K and at most 500.", "A null Seebeck coefficient at one doping is where the Fermi level would lie over 0.5 eV beyond the gap, which wasn't calculated."]}, "run_times": {"this_property": ["r²SCAN single point, 2 runs (8 atoms): 8 s (75 k-points) and 10 s (192 k-points) on 4 vCPUs (AMD EPYC).", "r²SCAN single point with band energies, 2 runs (8 atoms, 75 k-points): 7 s (bands at 3 k-points) and 12 s (bands at 45 k-points) on 4 vCPUs (AMD EPYC).", "r²SCAN+SOC single point with band energies, 3 runs (8 atoms, 75 k-points): from 12 s (bands at 46 k-points) to 21 s (bands at 30 k-points) on 16 vCPUs (AMD EPYC), summing to 46 s.", "r²SCAN+SOC single point with band energies, 2 runs (8 atoms, 75 k-points): 93 s (bands at 146 k-points) and 2.0 min (bands at 145 k-points) on 4 vCPUs (Intel Xeon).", "BoltzTraP2, band interpolation and Boltzmann transport, 3 runs (8 atoms, 8 bands): from 10 s (401 irreducible k-points) to 12 s (271 irreducible k-points) on 4 vCPUs (AMD EPYC), summing to 34 s.", "BoltzTraP2, band interpolation and search for valleys (8 atoms, 8 bands, 116 irreducible k-points): 3 s on 4 vCPUs (Intel Xeon).", "Together these used 32 vCPU-minutes."]}}